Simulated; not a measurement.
{"formula": "FeP2TeO8", "space_group": "P-1", "property": "relaxed structure and formation energy", "method": {"name": "r²SCAN+U (U = 2.5 eV on Fe)", "program": "dft", "known_error": "On oxides and halides with a U in our tests, it missed measured formation enthalpies by 0.03 eV per atom and volumes by 1% on average. Its competing phases and elements may have used any of our builds. Put on one zero, their energies agreed within 0.13 meV per atom in nine of ten, but about one magnetic run in fifty ended in another state."}, "notes": ["The values with spin–orbit coupling rest on a further run, with no atom moved and the spins started along c. All the others leave it out.", "The hull is built from a list of measured and predicted phases of these elements, in the same method. Most of those were relaxed by a learned potential and then loosely by DFT, which in a few left the potential's cell as it was.", "The energies of the metals with a U, and of O₂, F₂ and Cl₂, each have a shift that is fitted to measured formation enthalpies.", "A label such as P1 counts that element's sites, in the structure's order.", "Its gap is called direct or indirect in the zone of the magnetic cell, which is twice as large as the crystal's primitive cell and folds its bands.", "In our tests on oxides, the gap in r²SCAN with a U missed measured ones by 0.5 eV on average, and was about as often too wide as too narrow.", "r²SCAN+U can choose the wrong magnetic order, or give one to a crystal that really has none."], "caution": "Some of these results are doubtful; see the notes after them.", "values": {"formation_energy_eV_per_atom": -1.985, "energy_above_hull_meV_per_atom": 46, "band_gap_eV": 2.57, "gap_is_direct": true, "least_direct_gap_eV": 2.57, "density_g_per_cm3": 3.66, "volume_Å3_per_atom": 14.1, "magnetic_order": "antiferromagnetic", "kind_of_order_is_decided_in_this_method": true, "net_moment_μB_per_formula_unit": 0.0, "formation_energy_with_spin_orbit_eV_per_atom": -1.979, "band_gap_with_spin_orbit_eV": 2.5, "dimensions_of_bonding": 3, "is_polar": false, "nearest_neighbours_Å": {"P–O": 1.5, "Fe–O": 1.93, "Te–O": 1.95}, "neighbours": {"Fe": "4 O at 1.93 to 2.08 Å [FeO₄, with angles of 91 to 147°]", "P1 and P2": "4 O at 1.50 to 1.60 Å", "Te": "5 O (4 at 1.95 to 2.11 and 1 at 2.43 Å)", "O1, O3 and O8": "1 P at 1.50 to 1.51 Å and 1 Fe at 1.93 to 2.03 Å (P–O–Fe 117 to 149°)", "O2, O4, O5 and O7": "1 P at 1.53 to 1.60 Å and 1 Te at 1.95 to 2.11 Å (P–O–Te 107 to 141°)", "O6": "1 P at 1.55 Å, 1 Fe at 2.08 Å (P–O–Fe 130°) and 1 Te at 2.43 Å"}, "lowest_mixture_of_other_formulas": [{"formula": "P2Te2O9", "space_group": "Cc", "share_of_atoms": 0.456, "formation_energy_eV_per_atom": -1.856, "structure_is_from": "the Materials Project"}, {"formula": "Fe3(P2O7)2", "space_group": "Pnma", "share_of_atoms": 0.368, "formation_energy_eV_per_atom": -2.247, "structure_is_from": "the Materials Project"}, {"formula": "Fe7(PO4)6", "space_group": "P-1", "share_of_atoms": 0.162, "formation_energy_eV_per_atom": -2.199, "structure_is_from": "the Materials Project"}, {"formula": "Te", "share_of_atoms": 0.013}], "energy_above_that_mixture_meV_per_atom": 46}, "structure": {"cell": {"a": 4.919, "b": 7.071, "c": 9.824, "alpha": 88.55, "beta": 82.3, "gamma": 88.82}, "sites": [["Fe", "2i", 0.0709, 0.1864, 0.2717], ["P", "2i", 0.1077, 0.7498, 0.3957], ["P", "2i", 0.3628, 0.7204, 0.9121], ["Te", "2i", 0.4121, 0.2822, 0.8037], ["O", "2i", 0.1101, 0.7498, 0.5479], ["O", "2i", 0.1812, 0.2902, 0.6373], ["O", "2i", 0.2153, 0.8826, 0.8491], ["O", "2i", 0.262, 0.5364, 0.8451], ["O", "2i", 0.2767, 0.6975, 0.0699], ["O", "2i", 0.2417, 0.9245, 0.3178], ["O", "2i", 0.3175, 0.5904, 0.3292], ["O", "2i", 0.3275, 0.2671, 0.1104]], "relaxed_in": "r²SCAN+U (U = 2.5 eV on Fe)", "before_relaxation": {"source": "a calculated one from the Materials Project", "space_group": "P-1", "cell": {"a": 4.899, "b": 6.725, "c": 10.033, "alpha": 89.78, "beta": 82.85, "gamma": 89.43}, "sites": [["Fe", "2i", 0.0372, 0.2422, 0.2651], ["P", "2i", 0.0991, 0.7507, 0.398], ["P", "2i", 0.3744, 0.7485, 0.9097], ["Te", "2i", 0.4374, 0.2541, 0.7985], ["O", "2i", 0.128, 0.7493, 0.5458], ["O", "2i", 0.2042, 0.2514, 0.6262], ["O", "2i", 0.2506, 0.9284, 0.8389], ["O", "2i", 0.256, 0.5664, 0.8393], ["O", "2i", 0.2663, 0.7472, 0.0639], ["O", "2i", 0.267, 0.9279, 0.3193], ["O", "2i", 0.2739, 0.5736, 0.3195], ["O", "2i", 0.3118, 0.2515, 0.1016]]}}, "notes_on_the_results": {"notes": ["DFT reaches this structure both by itself and after a learned potential has taken the relaxation's first steps. No distortion of lower symmetry was looked for, except any that an order of spins or orbitals brings, so the crystal may be unstable against one.", "The crystal's relaxation moved far from the starting structure.", "Through its 4 O, Fe shares corners with 4 P and 1 Te. Through its 4 O, P1 shares an edge with 1 Te, and corners with 2 Fe and 1 Te. Through its 4 O, P2 shares corners with 2 Fe and 2 Te. Through its 5 O, Te shares an edge with 1 P, and corners with 1 Fe and 3 P.", "The formation energy is relative to Fe's fitted energy, black P (measured enthalpies usually start from red P or else from white P, which lies higher), trigonal Te and O₂'s fitted energy.", "No other structure of this formula was found to lie lower.", "Occupations of the d shells' natural orbitals, out of 1 for each spin, with U = 2.5 eV on Fe: Fe, majority 1.00 × 3, 0.99, 0.98 and minority 0.99, 0.10, 0.07, 0.04 × 2.", "The electrons with a U may settle in several states, and this is the lowest that a search found in this cell."]}, "run_times": {"relaxation_and_ground_state": ["The learned potential PET-OMat, first guess at the structure, which DFT may not use (24 atoms): 14 s on 4 vCPUs (AMD EPYC).", "r²SCAN+U single point, 32 runs (spin-polarised): from 11 s (24 atoms, 32 k-points, light settings) to 63 s (48 atoms, 60 k-points) on 16 vCPUs (AMD EPYC), summing to 9.9 min.", "r²SCAN+U single point (24 atoms, 30 k-points, light settings): 15 s on 4 vCPUs (AMD EPYC).", "r²SCAN+U search for the lowest filling of the orbitals, 2 runs (24 atoms, spin-polarised, light settings): 89 s (8 k-points) and 90 s (12 k-points) on 4 vCPUs (AMD EPYC).", "r²SCAN+U search for the lowest filling of the orbitals (48 atoms, 8 k-points, spin-polarised, light settings): 34 s on 16 vCPUs (AMD EPYC).", "r²SCAN+U relaxation, 2 runs (24 atoms, spin-polarised): 40 s (24 k-points, 14 steps) and 49 s (30 k-points, 10 steps) on 16 vCPUs (AMD EPYC).", "r²SCAN+U single point with band energies, 3 runs (48 atoms, spin-polarised): from 30 s (12 k-points, bands at 13 k-points) to 3.0 min (60 k-points, bands at 97 k-points) on 16 vCPUs (AMD EPYC), summing to 5.3 min.", "r²SCAN+U+SOC single point with band energies (48 atoms, 12 k-points, bands at 13 k-points): 12 min on 16 vCPUs (AMD EPYC).", "Together these used 8.0 vCPU-hours."]}}